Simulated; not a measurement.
{"formula": "CrTeBr", "space_group": "P3m1", "property": "band gap", "method": {"name": "HSE06, without phonons or spin–orbit coupling, but for the values that name the coupling", "program": "dft", "known_error": "In our tests on 44 magnetic insulators of 3d metals, HSE06 missed the measured gap, mostly an edge of absorption, by 0.7 eV on average, and was usually too wide."}, "notes": ["The least direct gap is taken within one spin.", "HSE06's band edges were sought on its k-mesh, at points where the ground state's bands lie at or near their edges, and where its own levels pointed to a narrower gap. So a place that symmetry doesn't fix is usually taken from those bands, and is only rough.", "That is with the moments along c, and is only an estimate, since a magnet's band edges may be other states in the two methods.", "Coordinates of k are in the reciprocal axes of the conventional cell.", "The remaining notes are on the crystal's structure and ground state.", "r²SCAN+rVV10 can choose the wrong magnetic order, or give one to a crystal that really has none."], "caution": "The crystal's structure or ground state is in some doubt; see the notes after the results.", "values": {"band_gap_eV": 1.03, "gap_type": "between opposite spins", "valence_top_at": "Γ", "conduction_bottom_at": "K", "least_direct_gap_eV": 2.23, "least_direct_gap_at": "near k = (0.01, 0.26, 0.3)", "band_gap_with_spin_orbit_eV": 0.77}, "structure": {"cell": {"a": 3.771, "c": 6.477}, "sites": [["Cr", "1a", 0, 0, 0], ["Te", "1b", "1/3", "2/3", 0.24], ["Br", "1c", "2/3", "1/3", 0.7663]], "relaxed_in": "r²SCAN+rVV10", "starting_structure": "a calculated one from the Alexandria database"}, "ground_state": {"method": "r²SCAN+rVV10", "program": "dft", "energy_above_hull_meV_per_atom": 0, "band_gap_eV": 0.73, "band_gap_with_spin_orbit_eV": 0.47, "magnetic_order": "ferromagnetic", "kind_of_order_is_decided_in_this_method": false}, "notes_on_the_results": {"notes": ["The valence top is in the minority spin, and the conduction bottom in the other.", "The gap with spin–orbit coupling is HSE06's, less the 0.26 eV that the coupling takes from the gap in r²SCAN+rVV10 on this structure.", "The remaining notes are on the crystal's structure and ground state.", "The magnetic order is undecided, since the lowest states are too close to rank with confidence.", "The gap depends on the order: in r²SCAN+rVV10 and on the same k-points, another state, with opposed spins and no net moment, has a gap that is 0.24 eV wider."]}, "run_times": {"this_property": ["HSE06 single point with band energies, 2 runs (3 atoms, 144 k-points, bands at 3 k-points, spin-polarised): 17 to 27 s each on 16 vCPUs (AMD EPYC).", "PBEsol+U single point, 6 runs (3 atoms, 36 k-points, spin-polarised): 3 to 5 s each on 4 vCPUs, summing to 25 s.", "PBEsol+U search for the lowest filling of the orbitals (3 atoms, 36 k-points, spin-polarised, light settings): 12 s on 4 vCPUs (AMD EPYC).", "Together these used 14 vCPU-minutes."]}}